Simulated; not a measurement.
{"formula": "Zr2TiIr3", "space_group": "Immm", "property": "electric field gradients and quadrupole couplings", "method": {"name": "r²SCAN", "program": "dft", "known_error": "These runs use's own PAW data, which differ from the ground state's."}, "notes": ["The gradients are for atoms at rest. Vzz is the tensor's principal value of largest size. A coupling is the size of eQVzz/h, for the isotope's tabulated quadrupole moment Q (Stone, IAEA, INDC(NDS)-0833, 2021). A site's number counts its element's sites in the structure's order.", "Spin–orbit coupling is left out, which can move the gradients at and beside Ir. In our tests it moved some heavy elements' by next to nothing, and Bi's in Bi₂Se₃ by over half."], "caution": "Some of these results are doubtful; see the notes after them.", "structure": {"cell": {"a": 3.154, "b": 4.398, "c": 14.852}, "sites": [["Zr", "4i", 0, 0, 0.3267], ["Ti", "2b", 0, 0.5, 0.5], ["Ir", "2d", 0.5, 0, 0.5], ["Ir", "4i", 0, 0, 0.1388]], "relaxed_in": "r²SCAN", "starting_structure": "a guess, made by putting other elements into another crystal's structure, and relaxing or resizing it with learned potentials"}, "values": {"sites": {"Zr": {"Vzz_1e21_V_per_m2": 3.28, "asymmetry": 0.88, "isotope": "91Zr", "quadrupole_coupling_size_MHz": 13.9, "highest_NQR_line_MHz": 3.76}, "Ti": {"Vzz_1e21_V_per_m2": -1.97, "asymmetry": 0.89, "isotope": "49Ti", "quadrupole_coupling_size_MHz": 11.8, "highest_NQR_line_MHz": 2.31}, "Ir1": {"Vzz_1e21_V_per_m2": -14.9, "asymmetry": 0.56, "Vzz_axis": "along c", "isotope": "191Ir", "quadrupole_coupling_size_MHz": 295, "highest_NQR_line_MHz": 155}, "Ir2": {"Vzz_1e21_V_per_m2": 16.5, "asymmetry": 0.29, "Vzz_axis": "along a", "isotope": "191Ir", "quadrupole_coupling_size_MHz": 326, "highest_NQR_line_MHz": 165}}}, "ground_state": {"method": "r²SCAN", "program": "dft", "energy_above_hull_meV_per_atom": 0, "magnetic_order": "none"}, "notes_on_the_results": {"notes": ["By Löwdin's projections in the DFT code, Ir1's d orbitals hold 8.02 electrons, and dxy + dx²−y² − (dxz + dyz)/2 − dz² is −0.08, with z along the axis of Vzz; Ir2's d orbitals hold 8.01 electrons, and dxy + dx²−y² − (dxz + dyz)/2 − dz² is +0.02, with z along the axis of Vzz. These counts move charge from anions to cations, so they compare only between sites with like neighbours, and to about 0.03 electron. A positive imbalance makes Vzz more positive, but uneven p orbitals, which aren't counted, often outweigh it.", "The gradient at Ir1 and Ir2 is less sure than the known error says.", "At Zr and Ti, a coarser mesh of k-points may change the gradient by up to a quarter, or by 0.04 × 10²¹ V/m² where it is small.", "Where the asymmetry is near 1, Vzz's sign and axis say little."]}, "run_times": {"this_property": ["r²SCAN single point with electric field gradients (6 atoms, 4,500 k-points): 2.0 min on 4 vCPUs (Intel Xeon).", "r²SCAN single point with electric field gradients on a coarser k-mesh as a check (6 atoms, 1,875 k-points): 77 s on 4 vCPUs (Intel Xeon).", "r²SCAN single point (6 atoms, 972 k-points): 32 s on 4 vCPUs (AMD EPYC).", "Together these used 15 vCPU-minutes."]}}